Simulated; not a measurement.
{"formula": "Pd6AuGa2", "space_group": "Fmmm", "property": "optical response and colour of a metal", "method": {"name": "r²SCAN", "program": "dft", "known_error": "In our tests on 21 metals, its reflectance near 633 nm missed the measured one by 4 percentage points in the median, but by 19 to 28 in copper, TiN and AuAl₂, and in an earlier test by 38 in VN."}, "notes": ["The spectrum is that of independent particles, without local fields or spin–orbit coupling. The free electrons' damping isn't calculated, but taken as 0.1 eV. The transitions between bands are smeared by 0.1 eV, and their lifetimes, which would smooth peaks and dips, are left out.", "A reflectance is a flat surface's at normal incidence, and the colour is that of its mirror reflection in daylight. They and ε are means over polarisations. The film is free-standing and has that mean ε, and the sunlight is AM1.5G. The sphere is far smaller than the wavelength, and a value for a range is a mean over photon energy.", "The lowest plasmon is taken as the first energy at which ε₁ rises through zero with an ε₂ under 2, or under 5 if that zero is sharp."], "structure": {"cell": {"a": 4.219, "b": 10.173, "c": 12.616}, "sites": [["Pd", "8h", 0, 0.3339, 0], ["Pd", "16m", 0, 0.1521, 0.1752], ["Au", "4a", 0, 0, 0], ["Ga", "8i", 0, 0, 0.3434]], "relaxed_in": "r²SCAN", "starting_structure": "a calculated one from the Alexandria database"}, "values": {"unscreened_plasma_energy_of_free_electrons_eV": 5.97, "least_unscreened_plasma_energy_over_polarisations_eV": 5.69, "polarisation_of_plasmon_and_onset": "along b", "lowest_plasmon_eV": null, "interband_onset_eV": null, "reflectance_percent": {"450 nm": 51, "550 nm": 57, "633 nm": 62, "650 nm": 63}, "permittivity_at_633_nm": {"ε1": -8.0, "ε2": 15}, "interband_ε2": {"0.5 eV": 48, "0.75 eV": 33, "1 eV": 30, "1.25 eV": 23, "1.5 eV": 19, "2 eV": 14, "3 eV": 9.3, "5 eV": 5.7}, "plasmonic_quality_−ε1/ε2_at_633_nm": 0.52, "colour_CIELAB": {"L*": 81, "a*": 1, "b*": 6, "C*": 6}, "sunlight_absorbed_by_an_opaque_piece_percent": 34, "daylight_through_a_10_nm_film_percent": 31, "width_of_hyperbolic_range_eV": 0.0, "absorption_of_a_small_sphere_in_water_um2_per_um3": {"400 to 700 nm": 22, "700 to 1350 nm": 5.1}, "mean_interband_ε2_from_800_to_2500_nm": 29}, "ground_state": {"method": "r²SCAN", "program": "dft", "energy_above_hull_meV_per_atom": 57, "magnetic_order": "none"}, "notes_on_the_results": {"notes": ["The free electrons' plasma energy is 5.97 eV (5.8 along a, 6.4 along b and 5.7 along c). The plasmon is given for light polarised along b, where the crystal conducts best. That polarisation's ε₁ first rises through zero at 4.75 eV, but with an ε₂ of 5.1 that is too damped to count as a plasmon. That polarisation has no plasmon up to 24 eV.", "For light polarised along b, the ε₂ of the transitions between bands is already over 1 at 0.3 eV, the lowest energy that is looked at, so no onset is given.", "At 633 nm, depending on the polarisation, it reflects 60% along a, 62% along b and 64% along c, a contrast of 4 points.", "The absorption of a small sphere of it in water has no strong, clear peak between 0.5 and 5 eV, but rises to 60 μm² per μm³ by 5 eV. The sphere's plasmon needs ε₁ near −3.5 and a small ε₂.", "From 6.44 eV to 7.35 eV, ε₁ is negative for one polarisation and positive for another, and that is the widest of several such stretches. But to count as hyperbolic it has to be larger in size than ε₂ in both, and no such range is 0.05 eV wide. Within that stretch it comes nearest at 6.68 eV, where ε is 0.09 + 5.4i along a, 0.33 + 4.1i along b and −0.28 + 5.0i along c."]}, "run_times": {"this_property": ["r²SCAN single point with independent-particle optics (9 atoms, 480 k-points, 240-point k-mesh for the optics, 150 bands, k·p interpolation between the k-points): 4.0 min on 4 vCPUs (Intel Xeon)."]}}